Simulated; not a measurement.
{"formula": "Bi3OsO7", "space_group": "P2_1", "property": "altermagnetism and spin splitting", "method": {"name": "r²SCAN", "program": "dft", "known_error": "Its classing of a given order agreed with a second analysis for all 137 antiferromagnets in our tests, so it is as sure as the calculated order and structure."}, "notes": ["These values belong to the calculated collinear order, which may well not be the real one, and another order would have others.", "The values leave out spin–orbit coupling.", "The remaining notes are on the crystal's structure and ground state.", "With spin–orbit coupling a gap in r²SCAN is usually too narrow, so it needn't be nearer the real one than the gap without.", "The magnetic orders were compared without spin–orbit coupling, which is strong on Os, and can change which is lowest.", "r²SCAN can choose the wrong magnetic order, or give one to a crystal that really has none."], "caution": "The crystal's structure or ground state is in some doubt; see the notes after the results.", "structure": {"cell": {"a": 6.648, "b": 7.535, "c": 6.67, "beta": 107.87}, "sites": [["Bi", "2a", 0.0006, 0, 0.0201], ["Bi", "2a", 0.4644, 0.2436, 0.9533], ["Bi", "2a", 0.4797, 0.9945, 0.4927], ["Os", "2a", 0.0014, 0.7418, 0.5011], ["O", "2a", 0.0208, 0.7795, 0.7937], ["O", "2a", 0.0469, 0.9918, 0.4538], ["O", "2a", 0.0673, 0.2064, 0.8087], ["O", "2a", 0.3049, 0.7077, 0.5677], ["O", "2a", 0.315, 0.2759, 0.5841], ["O", "2a", 0.3599, 0.9789, 0.1298], ["O", "2a", 0.3628, 0.5359, 0.1473]], "relaxed_in": "r²SCAN", "starting_structure": "a calculated one from the Alexandria database"}, "values": {"is_altermagnet": false, "largest_spin_moment_within_a_sphere_μB": 1.15, "best_other_order_less_best_altermagnet_meV_per_magnetic_atom": -15}, "ground_state": {"method": "r²SCAN", "program": "dft", "energy_above_hull_meV_per_atom": 16, "magnetic_order": "antiferromagnetic"}, "notes_on_the_results": {"notes": ["In the calculated order, spins are opposed in all of the Os–Os pairs at 3.77 Å. The real crystal's pattern can be another.", "It isn't an altermagnet, since a translation takes one spin's atoms to the other's, which makes the two spins' bands the same at every k-point. Of the orders that were searched, the best altermagnet lies 15 meV per Os higher. That compares the best order of each sort on the structure and k-points of the search's rougher runs, and so leaves out what each gains by relaxing.", "The remaining notes are on the crystal's structure and ground state.", "The crystal's relaxation began in space group C222_1 with 22 atoms in the primitive cell, and didn't keep that symmetry.", "The ground state's band edges weren't searched for again with spin–orbit coupling, so its gap with that may be too wide.", "Without a U, the gap in r²SCAN of a compound with moments on an open d shell can be several times too narrow."]}}